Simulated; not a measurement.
{"formula": "LaCeBr5", "space_group": "P2_1/m", "property": "magnetic ground state among collinear orders", "method": {"name": "r²SCAN+U (U = 1 eV on Ce)", "program": "dft", "known_error": "On oxides and halides of Ce and uranium we have tested it on only two measured magnets, which are too few to give its error."}, "notes": ["The moments are spins alone, and a site's is that within a sphere whose radius is about 0.4 of its atom's shortest bond.", "The electrons with a U may settle in several states, and this is the lowest that a search found in this cell. The moment on Ce is the spin alone, without the orbital moment, which opposes the spin and is usually larger.", "In our tests on UO₂, CeO₂ and CeF₃, the gap in r²SCAN+U was about 1 to 3 eV too narrow (against the measured gaps in Chen and Kaltsoyannis, J. Phys. Chem. C 126, 11426, 2022; Lukens et al., Chemical Science, 2023; and Itoh et al., Journal of Luminescence, 2009)."], "caution": "Some of these results are doubtful; see the notes after them.", "values": {"magnetic_order": "ferromagnetic", "kind_of_order_is_decided_in_this_method": false, "net_moment_μB_per_formula_unit": 2.0, "magnetisation_T": 0.1, "site_moments_μB": {"La": 0.16, "Ce": 1.25}, "list_of_orders": [{"order": "another order (0.1 μB on La)", "energy_meV_per_magnetic_atom": -0.2}, {"order": "spins opposed in all of the La–La pairs at 5.06 Å, none of the Ce–Ce pairs at 4.28 Å and none at 4.92 Å", "energy_meV_per_magnetic_atom": 0.0}, {"order": "parallel spins", "energy_meV_per_magnetic_atom": 0}]}, "structure": {"cell": {"a": 7.887, "b": 4.281, "c": 13.595, "beta": 90.91}, "sites": [["La", "2e", 0.068, 0.25, 0.3365], ["Ce", "2e", 0.5713, 0.25, 0.843], ["Br", "2e", 0.1508, 0.25, 0.5677], ["Br", "2e", 0.3095, 0.25, 0.0124], ["Br", "2e", 0.6573, 0.25, 0.6239], ["Br", "2e", 0.6689, 0.25, 0.2294], ["Br", "2e", 0.9554, 0.25, 0.8238]], "relaxed_in": "r²SCAN+U (U = 1 eV on Ce)", "starting_structure": "a calculated one from the Alexandria database"}, "ground_state": {"method": "r²SCAN+U", "program": "dft", "energy_above_hull_meV_per_atom": 1}, "notes_on_the_results": {"notes": ["By their coarse meshes of k-points, the list's energies can be several meV off.", "The magnetic order is undecided, since the lowest states are too close to rank with confidence. One of them has opposed spins and no net moment, and the values are for another.", "No state is clearly lower than this one, of those found from 20 collinear starts. The list's distances and energies, per Ce, are from rougher runs with fewer k-points, on the structure relaxed from parallel spins. With the full k-points, and relaxed only where that promised a gain, the best other state lies 0.2 meV per Ce lower. That is so slight that parallel spins are shown by convention. The gap depends on the order: in r²SCAN+U and on the same k-points, another state, with opposed spins and no net moment, has a gap that is 0.08 eV wider. The list leaves out further states, from +2.7 up."]}}